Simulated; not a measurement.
{"formula": "CaWO4", "space_group": "I4_1/a", "property": "point defect", "of": {"defect": "interstitial H"}, "method": {"name": "r²SCAN supercell at one k-point, searched from several starting structures in PBEsol, corrected for its size, and set against HSE06's band edges", "program": "VASP 6.6.1, with our DFT code for the band edges and the permittivity, and pydefect 0.10.1 for the correction", "known_error": "Hydrogen's levels were 0.07 eV from measured ones on average in eight semiconductors, though in wide gaps it came out deep where a shallow state is also seen; formation energies were 0.5 eV off for Schottky and Frenkel pairs, nearly all in halides, and a like calculation of neutral oxygen vacancies was 0.8 eV off."}, "notes": ["Charges from +1 to −1 were calculated, in a supercell of 60 atoms whose images lie 10.0 Å apart. There, at one mean-value k-point, away from Γ, VASP relaxed ten defect structures with PBEsol, and then, with r²SCAN, the best at each charge that the defect held. A relaxation stops, often at its first step in the second functional, once it is predicted to gain under 4 meV more in the first or 8 meV in the second, and that gain is counted. One that runs out of steps may have up to 50 meV left. The size correction (after Kumagai and Oba) uses a static permittivity of 9.3 to 10.9 by axis.", "Only its likeliest places were calculated, so a lower one may have been missed. Only the nearest neighbours are listed, so longer bonds may be left out. In such a compound of W, HSE06's gap may be too wide as well as too narrow, and the levels' depths err with it. The edges' error also passes into the formation energies of charged states, and of those with a shallow or localised carrier.", "The remaining notes are on the crystal's structure and ground state.", "In a wide-gap oxide of Ti, V, Nb, Ta, Mo or W, the gap in r²SCAN is typically 0 to 15% below the measured edge of absorption, by our tests."], "caution": "Some of these results are doubtful; see the notes after them.", "structure": {"origin_choice": 2, "cell": {"a": 5.243, "c": 11.342}, "sites": [["Ca", "4a", 0, 0.25, 0.125], ["W", "4b", 0, 0.25, 0.625], ["O", "16f", 0.1533, 0.0086, 0.711]], "relaxed_in": "r²SCAN", "starting_structure": "a measured one from the Crystallography Open Database"}, "values": {"host_band_gap_eV": 5.69, "stable_charges": [1, -1], "further_charges_may_be_stable": true, "transition_levels": [{"charges": "+1/-1", "above_valence_band_eV": 4.17, "below_conduction_band_eV": 1.51}], "formation_energy_with_fermi_level_at_valence_band_top_eV": {"+1": -1.8, "0": 2.42, "-1": 6.54}, "formation_energy_with_fermi_level_in_mid_gap_eV": 1.04, "growth_for_these_energies": {"favours_the_defect": "most", "chemical_potentials_from_elements_at_0_K_eV": {"H": -0.71}, "in_equilibrium_with": ["H₂ gas at 1000 K and 1 bar"]}, "capture_of_a_carrier": {"charge_before": -1, "captures": "hole", "zero_phonon_line_eV": 4.11, "relaxation_energy_eV": 2.57, "mean_phonon_energy_meV": null, "huang_rhys_factor": null, "classical_barrier_to_nonradiative_capture_eV": null, "emission_peak_if_radiative_eV": 1.54, "emission_width_at_300_K_eV": 0.95}}, "ground_state": {"method": "r²SCAN", "program": "our DFT code", "energy_above_hull_meV_per_atom": 0, "magnetic_order": "none"}, "notes_on_the_results": {"notes": ["Aligned by the mean electrostatic potential, HSE06's valence-band top lies 0.70 eV below r²SCAN's, and its conduction-band bottom 0.45 eV above r²SCAN's, whose gap is 4.53 eV with the supercell's settings. These values leave out spin–orbit coupling, which narrows the ground state's gap by 0.04 eV. Unless it is said below, a deep level stays put while those edges move, so its depth changes by that edge's shift.", "The level (+1/−1) takes more than one electron at once, but there the charge 0 lies 0.06 eV higher, so near that a negative U isn't shown.", "At a charge of +1, it has 1 O at 1.03 Å. At a charge of −1, it has 1 W at 1.74 Å and 1 O at 2.09 Å.", "At a charge of −1 the defect can capture a hole from the valence-band top, which frees 4.11 eV. The atoms then rearrange, by 7.3 amu^½ Å in mass-weighted distance, and give 2.57 eV to phonons, so the emission peaks at 1.54 eV. Of that relaxation, 0.36 eV is the correction for the cell's size, mostly for the ions' polarisation beyond it. The motion and its forces are only those within the cell. An atom moves by 1.5 Å or more, so that distance is too long if a like site lies nearer. By the forces that set off that motion, the phonons' mean energy is 44 meV, and so the Huang–Rhys factor is 58. That makes the band 0.79 eV wide at half its height in the cold, and 0.95 eV at 300 K. The two states' parabolas cross 0.23 eV up, which is the classical barrier to capture without light. Any error in HSE06's gap passes into these energies. This capture is at the level (0/−1), 4.11 eV above the valence-band top and 1.57 eV below the conduction-band bottom. That isn't among the levels above, since the state at a charge of 0 misses being stable by 0.06 eV where it comes nearest. In that state, with one unpaired electron and 81% of the atoms' spin on one W, it has 1 O at 0.99 Å. One pair of parabolas doesn't describe so long a move, so the phonons' energy, the Huang–Rhys factor and the barrier can't be trusted. The hole is taken from its band's edge, though by this method it first traps itself in this crystal, by 0.45 eV, which would lower the zero-phonon line by as much. In our tests in GaN, this method's emission peaks were 0.15 to 0.9 eV too low.", "H₂ is taken as no richer than at 1000 K and 1 bar, and all else is at 0 K. Steam and hydrogen's other gaseous compounds are counted only as solids at 0 K, so in a crystal that hydrogen reduces easily the true formation energy is higher. With the Fermi level less than 1.80 eV above the valence-band top its energy is below zero, so it would form until it had pushed the Fermi level back.", "The remaining notes are on the crystal's structure and ground state.", "An estimate puts this formula's other structure higher. It rests on a stored DFT result in our DFT code's r²SCAN+rVV10, shifted by a fit to the scale of our DFT code's r²SCAN. Only the shift depends on a structure that a learned potential relaxed."]}, "run_times": {"this_property": ["Our DFT code, r²SCAN single point (12 atoms, 75 k-points): 6 s on 4 vCPUs (AMD EPYC).", "Our DFT code, HSE06 single point with band energies (12 atoms, 32 k-points, bands at 1 k-point): 16 s on 16 vCPUs (AMD EPYC).", "Our DFT code, r²SCAN single point with band energies (12 atoms, 128 k-points, bands at 4 k-points): 9 s on 4 vCPUs (AMD EPYC).", "Our DFT code, r²SCAN DFPT Γ-point phonons, permittivity and Born charges with their ground state (12 atoms, 75 k-points, further k-points of its own for the field's response): 15 s on 16 vCPUs (AMD EPYC).", "pydefect, finite-size charge corrections, 11 runs: 2 to 3 s each on 4 vCPUs (AMD EPYC), summing to 25 s.", "Its runs, timed or not, include those on the perfect crystal, and any on an element, but not those behind its hull of competing phases."]}}